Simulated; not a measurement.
{"formula": "Rb2TeI6", "space_group": "P4/mnc", "property": "orbital make-up of the electronic states", "method": {"name": "r²SCAN+rVV10, with Löwdin's projections of the states", "program": "our DFT code", "known_error": "In our tests on 61 crystals, our DFT code and VASP agreed within 0.05 eV on a centre and 1 point on a share nine times in ten, but another choice of orbitals often changes a share by 10 to 60% of itself, and typically moves a centre by 0.1 eV, or by 0.3 for an early metal's d and 0.7 for a metal's p."}, "notes": ["Our DFT code projects the states on free atoms' orbitals, made orthogonal by Löwdin's method, and our own script averages over energy, so counts and shares are approximate.", "A shell's centre is the mean energy of the middle 80% of its filled states, over all its element's atoms, and its marks are the means around their 10% and 90% points. Its count includes its share of the bonds, so a formally empty shell has one too.", "Energies are from the valence-band top, and states are counted down to −17 eV. A shell may have gaps between its marks, so its centre is a mean and needn't be a level. Weight in a distant band can pull a mark far out, and the centre too.", "The shares of the highest filled and the lowest empty state are means over any states that are degenerate with them. Those within 0.3 eV can differ, since a flatter band nearby can outweigh that state.", "The rest of the states lies in shells that aren't named, such as most elements' outer s, or in no orbital, as between the atoms. Most metals' empty p shells aren't projected on, so their neighbours' counts and shares take in part of that weight.", "These states are calculated without spin–orbit coupling, which would split I 5p, Rb 4p and Te 5p.", "The remaining notes are on the crystal's structure and ground state.", "The gap of a halide in r²SCAN+rVV10 is typically 25 to 35% too narrow, by our tests.", "With spin–orbit coupling a gap in r²SCAN+rVV10 is usually too narrow, so it needn't be nearer the real one than the gap without."], "caution": "The crystal's structure or ground state is in some doubt; see the notes after the results.", "structure": {"cell": {"a": 7.939, "c": 12.162}, "sites": [["Rb", "4d", 0, 0.5, 0.25], ["Te", "2a", 0, 0, 0], ["I", "4e", 0, 0, 0.2432], ["I", "8h", 0.2051, 0.3095, 0]], "relaxed_in": "r²SCAN+rVV10", "starting_structure": "a calculated one from the Materials Project"}, "values": {"filled_shells": {"Rb 4p": {"electrons_per_atom": 6.0, "centre_eV": -10.23, "lower_mark_eV": -10.3, "upper_mark_eV": -10.1}, "Te 5s": {"electrons_per_atom": 2.0, "centre_eV": -11.37, "lower_mark_eV": -13.5, "upper_mark_eV": -3.6}, "Te 5p": {"electrons_per_atom": 3.2, "centre_eV": null, "lower_mark_eV": null, "upper_mark_eV": -3.2}, "I 5p": {"electrons_per_atom": 5.4, "centre_eV": -1.37, "lower_mark_eV": -3.3, "upper_mark_eV": -0.4}}, "shares_within_0.3_eV_of_the_valence_band_top_percent": {"I 5p": 92, "Te 5s": 7, "the rest": 1}, "shares_within_0.3_eV_of_the_conduction_band_bottom_percent": {"I 5p": 48, "Te 5p": 45, "the rest": 7}, "shares_of_the_highest_filled_state_percent": {"I 5p": 91, "Te 5s": 9, "the rest": 1}, "shares_of_the_lowest_empty_state_percent": {"Te 5p": 47, "I 5p": 46, "the rest": 7}}, "ground_state": {"method": "r²SCAN+rVV10", "program": "our DFT code", "energy_above_hull_meV_per_atom": 0, "magnetic_order": "none"}, "notes_on_the_results": {"notes": ["Part of Te 5p lies far down, among the s bands, which pull its lower mark down to −9.3 eV, and can pull its centre too, which comes out at −4.39 eV, so neither is given as a value.", "The highest energy at which Rb 4p holds most of the states is −10.05 eV, with no empty range between that and the next filled states.", "The remaining notes are on the crystal's structure and ground state.", "The ground state's band edges weren't searched for again with spin–orbit coupling, so its gap with that may be too wide."]}, "run_times": {"this_property": ["Our DFT code, r²SCAN+rVV10 single point with density of states (18 atoms, 48 k-points, 245-point k-mesh for the density of states): 54 s on 16 vCPUs (AMD EPYC)."]}}